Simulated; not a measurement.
{"material": "Ba₀.₅Ca₀.₅Zr₀.₇₅Sn₀.₂₅O₃/LaScO₃ on LaInO₃(001)", "family": "junctions of perovskite oxides", "design": {"substrate": "LaInO3", "face": "001", "first": "Ba0.5Ca0.5Zr0.75Sn0.25O3", "second": "LaScO3"}, "junction": "Ba₀.₅Ca₀.₅Zr₀.₇₅Sn₀.₂₅O₃/LaScO₃ on LaInO₃(001)", "structure": "perovskite", "substrate": "LaInO₃", "face": "(001)", "method": {"program": "dft", "version": "0.2.0 for most permittivities and relaxations of superlattices", "settings": "PAW at 520 eV. Each layer is relaxed in r²SCAN as a strained bulk crystal. Its band edges are those of a dielectric-dependent hybrid, which is PBE0 with its share of exact exchange set once to the inverse of the layer's electronic permittivity in r²SCAN. r²SCAN adds the shifts from a finer k-mesh and from spin–orbit coupling. The potentials at the atoms of an r²SCAN superlattice line up the two layers, whose middles are held while the interfaces relax, and the barriers are the mean of its two interfaces'."}, "check_against_measurements": {"summary": "The barrier for holes was compared with five measured junctions (Schafranek et al., 2011; Treske et al., 2015; Baniecki et al., 2017; Kim et al., 2019; Hoffmann et al., 2026), which are too few for a verdict. Two of the five are photoemission values that their authors think 0.3 and 0.4 eV too small, and two more junctions were left out since laboratories disagree. Its mean error was 0.58 eV in a value, more than the measured values' mean size of 0.34 eV, and 0.43 eV in a change between two junctions, which beats predicting no change (0.73 eV) only through one of the five. Two barriers calculated as 1.1 eV were measured as 0.16 and 0.30 eV, and one calculated as −0.54 eV as 0.15 eV. HSE06, which hadn't been chosen beforehand, did better on the same five, with 0.37 eV in a value and 0.16 eV in a change. The barrier for electrons did worse than predicting no change, with a mean error of 1.2 eV on six junctions, whose values were derived from valence offsets and gaps, or from tunnelling fits that their authors call underestimates (Kim et al., 2017 and 2019; Cho et al., 2021). Alloys and the gaps are unchecked.", "properties": {"barrier for holes": {"bar": "missed, with too few cases, an error in a change of 0.43 eV, against a bar of 0.35 and 0.73 for predicting no change, and an error in a value of 0.58 eV, against a bar of 0.17", "least_change_taken_as_resolved": "0.75 eV"}}, "failed": {"barrier for electrons": "an error in a change of 0.83 eV, against a bar of 0.13 and 0.27 for predicting no change"}}, "warnings": "An alloy is one small ordered cell, the interfaces are undoped, and the atoms don't vibrate. Whether a layer could be grown, or would relax its strain, separate or take another structure, is untested. Each bulk layer keeps a centre of inversion, so a ferroelectric is calculated unpolarised. The superlattice's free planes can polarise. In five junctions with a titanate, barring their moves in the plane changed the r²SCAN line-up by up to 0.05 eV. Relaxed in the DFT code's r²SCAN, eleven alloys' lattice constants lay from 0.1% below to 0.8% above the interpolated ones, so an alloy's strains can be out by that much. Two B cations in equal amounts are in rock-salt order, whose gap may be far from a random alloy's. The layers share an AO plane at one interface and a BO₂ plane at the other, and the barriers are the mean of the two. Those planes leave no charge even where the cations' valences differ, so any electron gas is left out.", "definitions": "The barrier for electrons is the second layer's conduction edge less the first's, and that for holes is the first's valence edge less the second's. Of the four methods, the last is the result, and the only one that the check against measurements speaks of. The substrate only sets the lattice in the plane. Strain is positive under tension, against a lattice that in an alloy is interpolated linearly between calculated ones.", "barriers_from_the_first_layer_into_the_second_eV": {"r²SCAN": {"electrons": 0.357, "holes": -0.432}, "HSE06": {"electrons": 0.701, "holes": -0.488}, "dielectric-dependent hybrid": {"electrons": 0.602, "holes": -0.59}, "that hybrid with spin–orbit coupling": {"electrons": 0.616, "holes": -0.603}}, "calculated_alignment": "staggered (type II)", "layers": [{"material": "Ba₀.₅Ca₀.₅Zr₀.₇₅Sn₀.₂₅O₃", "is_an_ordered_model_of_an_alloy": true, "strains_along_the_cell_vectors_in_the_plane_percent": [0.92, 0.92], "principal_strains_in_the_plane_percent": [0.92, 0.92], "strain_along_the_growth_percent": 0.15, "mean_bonds_A": {"Zr–O": 2.108, "Sn–O": 2.083}, "mean_B_O_B_angles_degrees": {"in the plane": 159.1, "across the plane": 155.6}, "electronic_permittivity_r2scan": 4.29, "share_of_exact_exchange": 0.233, "orbitals_of_the_edges_r2scan": {"valence": {"O 2p": 0.991}, "conduction": {"O 2p": 0.028, "Zr 4d": 0.968}}, "gap_eV": {"r²SCAN": 4.402, "HSE06": 5.445, "dielectric-dependent hybrid": 6.043, "that hybrid with spin–orbit coupling": 6.037}, "structure_before_relaxing_A": {"symbols": ["O", "O", "O", "O", "O", "O", "O", "O", "O", "O", "O", "O", "Zr", "Zr", "Zr", "Sn", "Ba", "Ca", "Ba", "Ca"], "cell": [[5.839, 0.0, 0.0], [0.0, 5.839, 0.0], [0.0, 0.0, 8.138353]], "positions": [[1.313775, 1.605725, -0.20345], [4.233275, 1.313775, 0.20345], [1.605725, 4.525225, -0.20345], [4.525225, 4.233275, 0.20345], [0.291963, 0.0, 2.034588], [2.627537, 2.9195, 2.034588], [1.313775, 1.605725, 4.272626], [4.233275, 1.313775, 3.865727], [1.605725, 4.525225, 4.272626], [4.525225, 4.233275, 3.865727], [-0.291963, 0.0, 6.103765], [3.211463, 2.9195, 6.103765], [0.0, 0.0, 0.0], [2.9195, 2.9195, 0.0], [0.0, 0.0, 4.069177], [2.9195, 2.9195, 4.069177], [2.9195, 0.0, 2.034588], [0.0, 2.9195, 2.034588], [2.9195, 0.0, 6.103765], [0.0, 2.9195, 6.103765]]}, "structure_after_relaxing_A": {"symbols": ["O", "O", "O", "O", "O", "O", "O", "O", "O", "O", "O", "O", "Zr", "Zr", "Zr", "Sn", "Ba", "Ca", "Ba", "Ca"], "cell": [[5.839, 0.0, 0.0], [0.0, 5.839, 0.0], [-0.010726, 0.008168, 8.195493]], "positions": [[1.195646, 1.724557, 7.786265], [4.162676, 1.244205, 0.023142], [1.665598, 4.602963, 8.172352], [4.632628, 4.122611, 0.409229], [0.213546, 0.385463, 2.051125], [2.510588, 2.740279, 2.066299], [1.25794, 1.680733, 4.485685], [4.230254, 1.334328, 4.075023], [1.59802, 4.51284, 4.12047], [4.570335, 4.166435, 3.709809], [5.614728, -0.377295, 6.144368], [3.317687, 3.106889, 6.129194], [-0.0, -0.0, 0.0], [2.9195, 2.9195, 0.0], [-0.005363, 0.004084, 4.097747], [2.914137, 2.923584, 4.097747], [2.962451, -0.061422, 2.063531], [0.070269, 2.819682, 2.093382], [2.865824, 0.06959, 6.131962], [-0.080995, 3.027486, 6.102111]]}}, {"material": "LaScO₃", "is_an_ordered_model_of_an_alloy": false, "strains_along_the_cell_vectors_in_the_plane_percent": [1.85, 1.85], "principal_strains_in_the_plane_percent": [1.85, 1.85], "strain_along_the_growth_percent": -1.52, "mean_bonds_A": {"Sc–O": 2.123}, "mean_B_O_B_angles_degrees": {"in the plane": 149.7, "across the plane": 145.3}, "electronic_permittivity_r2scan": 4.63, "share_of_exact_exchange": 0.216, "orbitals_of_the_edges_r2scan": {"valence": {"O 2p": 0.976, "La 5p": 0.006, "La 5d": 0.01}, "conduction": {"O 2p": 0.02, "Sc 3d": 0.629, "La 5d": 0.094, "La 4f": 0.256}}, "gap_eV": {"r²SCAN": 4.328, "HSE06": 5.658, "dielectric-dependent hybrid": 6.055, "that hybrid with spin–orbit coupling": 6.049}, "structure_before_relaxing_A": {"symbols": ["O", "O", "O", "O", "O", "O", "O", "O", "O", "O", "O", "O", "Sc", "Sc", "Sc", "Sc", "La", "La", "La", "La"], "cell": [[5.839, 0.0, 0.0], [0.0, 5.839, 0.0], [0.0, 0.0, 8.018373]], "positions": [[1.313775, 1.605725, -0.200476], [4.233275, 1.313775, 0.200476], [1.605725, 4.525225, -0.200476], [4.525225, 4.233275, 0.200476], [0.291925, 0.0, 2.004593], [2.627575, 2.9195, 2.004593], [1.313775, 1.605725, 4.209663], [4.233275, 1.313775, 3.80871], [1.605725, 4.525225, 4.209663], [4.525225, 4.233275, 3.80871], [-0.291925, 0.0, 6.01378], [3.211425, 2.9195, 6.01378], [0.0, 0.0, 0.0], [2.9195, 2.9195, 0.0], [0.0, 0.0, 4.009186], [2.9195, 2.9195, 4.009186], [2.9195, 0.0, 2.004593], [0.0, 2.9195, 2.004593], [2.9195, 0.0, 6.01378], [0.0, 2.9195, 6.01378]]}, "structure_after_relaxing_A": {"symbols": ["O", "O", "O", "O", "O", "O", "O", "O", "O", "O", "O", "O", "Sc", "Sc", "Sc", "Sc", "La", "La", "La", "La"], "cell": [[5.839, 0.0, 0.0], [0.0, 5.839, 0.0], [0.0, 0.0, 7.983397]], "positions": [[1.202129, 1.728747, 7.567553], [4.121629, 1.190753, 0.415844], [1.717371, 4.648247, 7.567553], [4.636871, 4.110253, 0.415844], [0.590585, 0.202235, 1.995849], [2.328915, 3.121735, 1.995849], [1.202129, 1.728747, 4.407543], [4.121629, 1.190753, 3.575854], [1.717371, 4.648247, 4.407543], [4.636871, 4.110253, 3.575854], [5.248415, -0.202235, 5.987548], [3.510085, 2.717265, 5.987548], [0.0, 0.0, -0.0], [2.9195, 2.9195, -0.0], [-0.0, -0.0, 3.991699], [2.9195, 2.9195, 3.991699], [2.965991, -0.24694, 1.995849], [-0.046491, 2.67256, 1.995849], [2.873009, 0.24694, 5.987548], [0.046491, 3.16644, 5.987548]]}}], "superlattice": {"thicknesses_A": {"Ba₀.₅Ca₀.₅Zr₀.₇₅Sn₀.₂₅O₃": 22.5, "LaScO₃": 25.9}, "atoms_held": [1, 3, 6, 8, 11, 14, 17, 20, 23, 26, 29, 31, 34, 36, 39, 42, 45, 48, 51, 53, 56, 59, 63, 66, 70, 73, 76, 79, 82, 85, 89, 92, 95, 98, 102, 105, 108, 111, 115, 118], "structure_before_relaxing_A": {"symbols": ["O", "O", "O", "O", "O", "O", "O", "O", "O", "O", "O", "O", "O", "O", "O", "O", "O", "O", "O", "O", "O", "O", "O", "O", "O", "O", "O", "O", "O", "O", "O", "O", "O", "Zr", "Zr", "Zr", "Zr", "Zr", "Zr", "Zr", "Zr", "Sn", "Sn", "Sn", "Ba", "Ba", "Ba", "Ca", "Ca", "Ca", "Ba", "Ba", "Ca", "Ca", "Ca", "O", "O", "O", "O", "O", "O", "O", "O", "O", "O", "O", "O", "O", "O", "O", "O", "O", "O", "O", "O", "O", "O", "O", "O", "O", "O", "O", "O", "O", "O", "O", "O", "O", "O", "O", "O", "O", "O", "O", "Sc", "Sc", "Sc", "Sc", "Sc", "Sc", "Sc", "Sc", "Sc", "Sc", "Sc", "Sc", "Sc", "La", "La", "La", "La", "La", "La", "La", "La", "La", "La", "La", "La", "La"], "cell": [[5.839, 0.0, 0.0], [0.0, 5.839, 0.0], [-0.029496, 0.022462, 48.483646]], "positions": [[1.176875, 1.738851, 48.074418], [1.195646, 1.724557, 7.786265], [1.18492, 1.732725, 15.981758], [4.15195, 1.252373, 8.218635], [4.141224, 1.260541, 16.414128], [1.646827, 4.617257, 48.460505], [1.665598, 4.602963, 8.172352], [1.654872, 4.611131, 16.367845], [4.621902, 4.130779, 8.604722], [4.611176, 4.138947, 16.800215], [0.213546, 0.385463, 2.051125], [0.20282, 0.393631, 10.246618], [0.192094, 0.401799, 18.442111], [2.510588, 2.740279, 2.066299], [2.499862, 2.748447, 10.261792], [2.489136, 2.756615, 18.457285], [1.25794, 1.680733, 4.485685], [1.247214, 1.688901, 12.681178], [1.236488, 1.697069, 20.876671], [4.230254, 1.334328, 4.075023], [4.219528, 1.342496, 12.270516], [4.208802, 1.350664, 20.466009], [1.59802, 4.51284, 4.12047], [1.587294, 4.521008, 12.315963], [1.576568, 4.529176, 20.511456], [4.570335, 4.166435, 3.709809], [4.559609, 4.174603, 11.905302], [4.548883, 4.182771, 20.100795], [5.614728, 5.461705, 6.144368], [5.604002, 5.469873, 14.339861], [3.317687, 3.106889, 6.129194], [3.306961, 3.115057, 14.324687], [3.296235, 3.123225, 22.52018], [-0.0, 0.0, -0.0], [5.828274, 0.008168, 8.195493], [5.817548, 0.016336, 16.390986], [2.908774, 2.927668, 8.195493], [2.898048, 2.935836, 16.390986], [5.833637, 0.004084, 4.097747], [5.822911, 0.012252, 12.29324], [5.812185, 0.02042, 20.488733], [2.914137, 2.923584, 4.097747], [2.903411, 2.931752, 12.29324], [2.892685, 2.93992, 20.488733], [2.962451, 5.777578, 2.063531], [2.951725, 5.785746, 10.259024], [2.940999, 5.793914, 18.454517], [0.070269, 2.819682, 2.093382], [0.059543, 2.82785, 10.288875], [0.048817, 2.836018, 18.484368], [2.865824, 0.06959, 6.131962], [2.855098, 0.077758, 14.327455], [5.758005, 3.027486, 6.102111], [5.747279, 3.035654, 14.297604], [5.736553, 3.043822, 22.493097], [1.172633, 1.751209, 24.117611], [1.172632, 1.751209, 32.101008], [1.172632, 1.751209, 40.084405], [4.092132, 1.213215, 24.949299], [4.092132, 1.213215, 32.932696], [4.092132, 1.213215, 40.916093], [4.121629, 1.190753, 0.415844], [1.687875, 4.670709, 24.117611], [1.687874, 4.670709, 32.101008], [1.687874, 4.670709, 40.084405], [4.607375, 4.132715, 24.949299], [4.607375, 4.132715, 32.932696], [4.607375, 4.132715, 40.916093], [4.636871, 4.110253, 0.415844], [0.561089, 0.224697, 26.529304], [0.561089, 0.224697, 34.512701], [0.561089, 0.224697, 42.496098], [2.299419, 3.144197, 26.529304], [2.299419, 3.144197, 34.512701], [2.299419, 3.144197, 42.496098], [1.172632, 1.751209, 28.940998], [1.172632, 1.751209, 36.924395], [1.172632, 1.751209, 44.907792], [4.092132, 1.213215, 28.109309], [4.092132, 1.213215, 36.092706], [4.092132, 1.213215, 44.076103], [1.687875, 4.670709, 28.940998], [1.687875, 4.670709, 36.924395], [1.687875, 4.670709, 44.907792], [4.607374, 4.132715, 28.109309], [4.607375, 4.132715, 36.092706], [4.607374, 4.132715, 44.076103], [5.218918, 5.659227, 22.537606], [5.218918, 5.659227, 30.521003], [5.218918, 5.659227, 38.5044], [5.218918, 5.659227, 46.487797], [3.480588, 2.739727, 30.521003], [3.480588, 2.739727, 38.5044], [3.480588, 2.739727, 46.487797], [5.809504, 0.022462, 24.533455], [5.809504, 0.022462, 32.516852], [5.809504, 0.022462, 40.500249], [2.890003, 2.941962, 24.533455], [2.890003, 2.941962, 32.516852], [2.890003, 2.941962, 40.500249], [2.9195, 2.9195, -0.0], [5.809504, 0.022462, 28.525154], [5.809504, 0.022462, 36.508551], [5.809504, 0.022462, 44.491948], [2.890004, 2.941962, 28.525154], [2.890004, 2.941962, 36.508551], [2.890004, 2.941962, 44.491948], [2.936494, 5.614522, 26.529304], [2.936494, 5.614522, 34.512701], [2.936494, 5.614522, 42.496098], [5.763013, 2.695022, 26.529304], [5.763013, 2.695022, 34.512701], [5.763012, 2.695022, 42.496098], [2.843512, 0.269402, 22.537606], [2.843512, 0.269402, 30.521003], [2.843512, 0.269402, 38.5044], [2.843512, 0.269402, 46.487797], [0.016995, 3.188902, 30.521003], [0.016995, 3.188902, 38.5044], [0.016995, 3.188902, 46.487797]]}, "structure_after_relaxing_A": {"symbols": ["O", "O", "O", "O", "O", "O", "O", "O", "O", "O", "O", "O", "O", "O", "O", "O", "O", "O", "O", "O", "O", "O", "O", "O", "O", "O", "O", "O", "O", "O", "O", "O", "O", "Zr", "Zr", "Zr", "Zr", "Zr", "Zr", "Zr", "Zr", "Sn", "Sn", "Sn", "Ba", "Ba", "Ba", "Ca", "Ca", "Ca", "Ba", "Ba", "Ca", "Ca", "Ca", "O", "O", "O", "O", "O", "O", "O", "O", "O", "O", "O", "O", "O", "O", "O", "O", "O", "O", "O", "O", "O", "O", "O", "O", "O", "O", "O", "O", "O", "O", "O", "O", "O", "O", "O", "O", "O", "O", "O", "Sc", "Sc", "Sc", "Sc", "Sc", "Sc", "Sc", "Sc", "Sc", "Sc", "Sc", "Sc", "Sc", "La", "La", "La", "La", "La", "La", "La", "La", "La", "La", "La", "La", "La"], "cell": [[5.839, 0.0, 0.0], [0.0, 5.839, 0.0], [-0.029496, 0.022462, 48.483646]], "positions": [[1.270222, 1.622889, 48.03023], [1.195646, 1.724557, 7.786265], [1.174782, 1.732171, 16.007094], [4.15195, 1.252373, 8.218635], [4.154418, 1.276938, 16.492094], [1.686236, 4.614484, 48.105514], [1.665598, 4.602963, 8.172352], [1.651243, 4.603365, 16.321334], [4.621902, 4.130779, 8.604722], [4.597703, 4.132313, 16.779436], [0.268664, 0.327035, 2.064454], [0.20282, 0.393631, 10.246618], [0.261679, 0.321854, 18.449571], [2.441848, 2.827977, 2.073223], [2.499862, 2.748447, 10.261792], [2.425247, 2.853067, 18.494856], [1.221799, 1.690517, 4.488111], [1.247214, 1.688901, 12.681178], [1.326486, 1.627744, 20.947676], [4.211453, 1.331921, 4.000555], [4.219528, 1.342496, 12.270516], [4.196183, 1.264287, 20.332274], [1.575674, 4.515808, 4.188843], [1.587294, 4.521008, 12.315963], [1.718821, 4.593409, 20.839784], [4.550632, 4.172497, 3.734738], [4.559609, 4.174603, 11.905302], [4.660955, 4.105151, 20.0407], [5.586325, 5.477779, 6.155318], [5.604002, 5.469873, 14.339861], [3.318955, 3.077714, 6.124717], [3.306961, 3.115057, 14.324687], [3.497697, 2.833179, 22.484062], [-0.007568, -0.013752, 0.029456], [5.828274, 0.008168, 8.195493], [5.815543, -0.014793, 16.405075], [2.908774, 2.927668, 8.195493], [2.876471, 2.92905, 16.397784], [5.818741, -0.010421, 4.108547], [5.822911, 0.012252, 12.29324], [5.826503, 0.00741, 20.53052], [2.888884, 2.922786, 4.084956], [2.903411, 2.931752, 12.29324], [2.964147, 2.940764, 20.514776], [2.940544, 5.741125, 2.03269], [2.951725, 5.785746, 10.259024], [2.933535, 5.746993, 18.484497], [0.042044, 2.774924, 2.205585], [0.059543, 2.82785, 10.288875], [-0.014134, 2.749419, 18.392666], [2.863212, 0.08036, 6.124922], [2.855098, 0.077758, 14.327455], [5.76128, 3.040835, 6.116378], [5.747279, 3.035654, 14.297604], [5.882064, 3.154718, 22.563966], [1.188332, 1.752666, 24.067823], [1.172632, 1.751209, 32.101008], [1.175884, 1.748486, 40.084103], [4.073574, 1.191678, 24.833553], [4.092132, 1.213215, 32.932696], [4.099653, 1.211364, 40.924197], [4.154278, 1.159577, 0.099032], [1.744456, 4.718077, 24.140626], [1.687874, 4.670709, 32.101008], [1.692348, 4.668922, 40.087473], [4.606597, 4.152001, 24.958139], [4.607375, 4.132715, 32.932696], [4.61303, 4.129087, 40.915312], [4.778238, 4.024749, 0.420126], [0.558536, 0.233841, 26.500776], [0.561089, 0.224697, 34.512701], [0.567625, 0.220849, 42.494062], [2.311055, 3.137225, 26.500456], [2.299419, 3.144197, 34.512701], [2.304151, 3.133779, 42.494026], [1.187475, 1.747817, 28.933102], [1.172632, 1.751209, 36.924395], [1.186378, 1.727103, 44.921307], [4.106391, 1.219985, 28.077342], [4.092132, 1.213215, 36.092706], [4.096554, 1.194217, 44.11918], [1.697736, 4.671611, 28.920913], [1.687875, 4.670709, 36.924395], [1.696144, 4.660495, 44.885548], [4.619832, 4.132643, 28.092646], [4.607375, 4.132715, 36.092706], [4.613383, 4.126277, 44.053095], [5.28622, 5.568954, 22.485968], [5.22459, 5.662096, 30.509996], [5.218918, 5.659227, 38.5044], [5.271994, 5.594449, 46.487235], [3.484485, 2.73845, 30.511682], [3.480588, 2.739727, 38.5044], [3.470538, 2.820902, 46.483934], [5.845718, 0.008286, 24.506702], [5.809504, 0.022462, 32.516852], [5.814084, 0.019391, 40.496683], [2.883308, 2.966619, 24.492858], [2.890003, 2.941962, 32.516852], [2.894016, 2.939101, 40.50009], [2.996046, 2.916647, 0.045181], [5.817722, 0.027204, 28.505836], [5.809504, 0.022462, 36.508551], [5.830054, -0.011808, 44.475342], [2.901378, 2.940771, 28.505761], [2.890004, 2.941962, 36.508551], [2.895726, 2.946845, 44.497201], [2.954798, 5.610173, 26.5011], [2.936494, 5.614522, 34.512701], [2.947867, 5.606919, 42.497884], [5.773548, 2.704949, 26.483131], [5.763013, 2.695022, 34.512701], [5.772019, 2.688125, 42.493599], [2.890791, 0.290853, 22.621935], [2.84361, 0.268417, 30.510353], [2.843512, 0.269402, 38.5044], [2.861629, 0.278278, 46.463827], [0.022479, 3.188334, 30.504], [0.016995, 3.188902, 38.5044], [0.024716, 3.120837, 46.52496]]}}, "run_times": ["r²SCAN relaxation of a strained layer in the DFT code, 4 runs (20 atoms): 38 to 91 s each on 16 vCPUs (AMD EPYC).", "r²SCAN bands and permittivity of a strained layer in the DFT code, 2 runs (20 atoms): 95 to 122 s each on 16 vCPUs (AMD EPYC, Intel Xeon).", "r²SCAN, HSE06, dielectric-dependent hybrid and spin–orbit levels of a strained layer in the DFT code, 2 runs (20 atoms): 152 to 228 s each on 16 vCPUs (AMD EPYC).", "r²SCAN relaxation of the superlattice (120 atoms): 466 s on 16 vCPUs (AMD EPYC)."]}